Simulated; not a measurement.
{"formula": "Zn2V2O7", "space_group": "C2/m", "property": "electronic permittivity and Born charges", "method": {"name": "HSE06 perturbation theory, with the ions held, on the structure from r²SCAN", "program": "dft", "known_error": "In our tests of HSE06 on 19 crystals without moments, the electronic permittivity was typically 2% from the measured one, and at worst 35% too low."}, "notes": ["The indices and the reflectance, at normal incidence, hold well below the gap and above the vibrations, and the polarisability is by Clausius and Mossotti's relation. A single permittivity is a mean over directions, and the single index and the reflectance follow from the mean electronic permittivity. The principal indices are listed lowest first, and the birefringence is their spread.", "Tensors have x along a and y in the plane of a and b, and a Born tensor is that of the atom at its site's listed position, with a row for each direction of the field. An element's sites are numbered in the structure's order.", "The structure's stability wasn't tested in HSE06.", "The remaining notes are on the crystal's structure and ground state.", "In our tests on thirteen oxides of pentavalent V, the gap in r²SCAN was from 13% narrower than the measured one to 30% wider, and more often wider."], "structure": {"cell": {"a": 6.577, "b": 8.435, "c": 4.98, "beta": 105.4}, "sites": [["Zn", "4g", 0, 0.3146, 0], ["V", "4i", 0.2352, 0, 0.4004], ["O", "2c", 0, 0, 0.5], ["O", "4i", 0.4223, 0, 0.7234], ["O", "8j", 0.2223, 0.1672, 0.2091]], "relaxed_in": "r²SCAN", "starting_structure": "a calculated one from the Materials Project"}, "values": {"electronic_permittivity": 4.35, "refractive_index": 2.09, "principal_refractive_indices": [2.058, 2.078, 2.123], "birefringence": 0.065, "reflectance_below_the_gap": 0.124, "electronic_polarisability_Å3_per_formula_unit": 16.8, "electronic_permittivity_tensor": [[4.5, 0, -0.01], [0, 4.23, 0], [-0.01, 0, 4.32]], "born_charges_e": [{"site": "Zn", "mean": 2.78, "tensor": [[2.36, 0, 0.07], [0, 2.85, 0], [0.04, 0, 3.15]]}, {"site": "V", "mean": 5.11, "tensor": [[6.44, 0, -0.35], [0, 4.47, 0], [-0.25, 0, 4.41]]}, {"site": "O1", "mean": -2.88, "tensor": [[-6.97, 0, 1.83], [0, -0.59, 0], [1.8, 0, -1.08]]}, {"site": "O2", "mean": -2.29, "tensor": [[-2.42, 0, -1.35], [0, -1.18, 0], [-0.88, 0, -3.27]]}, {"site": "O3", "mean": -2.08, "tensor": [[-1.45, -0.24, 0.36], [-0.11, -2.92, 1.52], [0.1, 1.53, -1.87]]}]}, "ground_state": {"method": "r²SCAN", "program": "dft", "energy_above_hull_meV_per_atom": 23, "magnetic_order": "none"}, "notes_on_the_results": {"notes": ["The remaining notes are on the crystal's structure and ground state.", "The crystal lies 23 meV per atom above another structure of this formula, one from the Materials Project in space group C2/c."]}, "run_times": {"this_property": ["HSE06 single point (11 atoms, 36 k-points): 34 s on 16 vCPUs (Intel Xeon).", "HSE06 DFPT permittivity and Born charges with their ground state (11 atoms, 36 k-points): 4.3 min on 16 vCPUs (AMD EPYC).", "Together these used 77 vCPU-minutes."]}}